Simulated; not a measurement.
{"formula": "Tl2PaBr4F2", "space_group": "C2/m", "property": "band gap", "method": {"name": "HSE06, without phonons or spin–orbit coupling", "program": "dft", "known_error": "We have no test on such magnets, and in our tests on four magnetic dioxides of actinides HSE06 missed the measured gap by 0.3 eV on average."}, "notes": ["The least direct gap is taken within one spin.", "Spin–orbit coupling, which is left out, may narrow this gap.", "In our tests on 202 insulators with thallium, it took 0.15 eV off the gap in the median, and up to 1.0.", "HSE06 with spin–orbit coupling isn't set up here for magnets.", "Coordinates of k are in the reciprocal axes of the conventional cell.", "The remaining notes are on the crystal's structure and ground state.", "Few compounds of Pa have been made, so a missing competing phase is likelier than usual.", "A partly filled 5f shell has several states in r²SCAN, and a calculation can end in one that is up to 0.1 eV per atom above the lowest, with another gap and another ranking of the magnetic orders.", "r²SCAN puts the filled 5f levels of protactinium too high and the empty ones too low, so the real gap may be much wider than r²SCAN's, as it was by 1.5 to 2 eV in our tests of three dioxides.", "r²SCAN+rVV10 can choose the wrong magnetic order, or give one to a crystal that really has none."], "caution": "The crystal's structure or ground state is in some doubt; see the notes after the results.", "values": {"band_gap_eV": 2.87, "gap_type": "indirect, but nearly direct", "valence_top_at": "Γ", "conduction_bottom_at": "zone-boundary point k = (1, 0, 0)", "least_direct_gap_eV": 2.88, "least_direct_gap_at": "zone-boundary point k = (1, 0, 0)", "band_gap_with_spin_orbit_eV": null, "sizes_of_the_largest_moments_within_atomic_spheres_μB": {"Pa": 0.76}}, "structure": {"cell": {"a": 11.616, "b": 7.871, "c": 5.69, "beta": 99.14}, "sites": [["Tl", "4i", 0.3321, 0, 0.6923], ["Pa", "2a", 0, 0, 0], ["Br", "8j", 0.1135, 0.262, 0.7772], ["F", "4i", 0.1396, 0, 0.2827]], "relaxed_in": "r²SCAN+rVV10", "starting_structure": "a calculated one from the Alexandria database"}, "ground_state": {"method": "r²SCAN+rVV10", "program": "dft", "energy_above_hull_meV_per_atom": 60, "band_gap_eV": 1.13, "band_gap_with_spin_orbit_eV": 0.84, "magnetic_order": "ferromagnetic", "kind_of_order_is_decided_in_this_method": false}, "notes_on_the_results": {"notes": ["Both edges belong to the majority spin.", "The remaining notes are on the crystal's structure and ground state.", "The ground state's moments on protactinium are the spins alone, without the orbital moments that spin–orbit coupling brings. The real moments on protactinium, and their order, may be quite different, or they may vanish.", "The magnetic order is undecided, since the lowest states are too close to rank with confidence.", "The gap depends on the order: in r²SCAN+rVV10 and on the same k-points, another state, with opposed spins and no net moment, has a gap that is 0.06 eV wider."]}, "run_times": {"this_property": ["HSE06 single point with band energies, 2 runs (9 atoms, 36 k-points, bands at 10 k-points, spin-polarised): 2.8 to 3.0 min each on 16 vCPUs (AMD EPYC).", "PBEsol+U single point, 2 runs (9 atoms, 12 k-points, spin-polarised): 3 to 31 s each on 4 vCPUs (AMD EPYC).", "PBEsol+U search for the lowest filling of the orbitals (9 atoms, 12 k-points, spin-polarised, light settings): 30 s on 4 vCPUs (AMD EPYC).", "Together these used 96 vCPU-minutes."]}}